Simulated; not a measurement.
{"material": "Tl(0001) on SrO(001) (rock salt structure)", "family": "metal films on oxides and halides", "design": {"metal": "Tl(0001)", "substrate": "SrO(001)"}, "interface": "Tl(0001) on SrO(001) (rock salt structure)", "metal_structure": "hcp", "model": "A clean film on a clean face, at 0 K. It is strained to a common cell with at least six of its atoms to a layer, and never to a smaller one or a multiple of that, even where the two lattices match, so it usually meets the face at many different sites. The work of adhesion is the work to part them, or twice the metal's surface energy if that is less. The contact angle follows from it by the Young–Dupré equation.", "method": "r²SCAN+rVV10 with PAW, in the DFT code. The learned potential PET-MAD searched for the face's reconstruction and the film's placing, and DFT relaxed the lowest that it found, with the ceramic's lower half held and the film's outer layers rigid. There is no dipole correction. Each material's crystal, the ceramic's surface energy and the metal's were calculated once beforehand, and aren't among this design's timed runs. The crystals are from the DFT code, and a surface energy whose method isn't given above is from the DFT code.", "check_against_measurements": {"summary": "The work of adhesion was compared with published wetting, mostly read at second hand (Harding 1970, Ogino 1973, Li 1992, Gladkikh 2015, and others). Nearly all is of liquid drops, whose works were divided by 0.78, the median ratio of the liquids' measured tensions to the calculated surface energies. On 46 pairs, changes were 0.73 J/m² off, against 0.84 for predicting none, but changes of substrate alone were no better than predicting none, and Fe, Co and Ni on silica came out about 1 J/m² too low. So the least change is supported only for a change of metal. A single contact angle, fitted to all pairs, does better, at 0.60. Pairs that reacted in the laboratory were left out, though some are allowed here, such as Ti on MgO. The angle was not scored, and the height and the barrier are unchecked. Three pairs that were found later, on Y₂O₃ and BaTiO₃, were missed by 0.4 to 0.6 J/m², and leave those figures nearly as they are. Only 16 of the listed crystals were compared, so the rest are unchecked, as are films of Sb, Bi and compounds.", "properties": {"work of adhesion": {"bar": "missed, with an error in a change of 0.73 J/m² where at most 0.45 was allowed, and 73% of signs right where 80% were needed", "least_change_taken_as_resolved": "0.8 J/m²"}}, "failed": {"a work of adhesion's change between two substrates": "an error in a change of 0.68 J/m², against a bar of 0.45 and 0.60 for predicting no change"}}, "work_of_adhesion_J_per_m2": 0.56, "work_to_part_J_per_m2": 0.56, "work_to_part_before_sides_relax_J_per_m2": 0.67, "work_to_part_by_PET_MAD_J_per_m2": 0.28, "given_back_as_sides_relax_J_per_m2": {"film": 0.08, "ceramic": 0.03}, "contact_angle_degrees": 79, "metal_surface_energy_J_per_m2": 0.47, "ceramic_surface_energy_mean_of_both_faces_J_per_m2": 0.76, "first_layer_above_highest_ceramic_atom_angstrom": 3.03, "first_layer_to_nearest_ceramic_atom": {"Tl–O": {"least_angstrom": 2.58, "mean_angstrom": 3.39, "film_atoms": 14, "film_atoms_near_the_least": 5, "near_means_within_angstrom": 0.35}, "Tl–Sr": {"least_angstrom": 3.4, "mean_angstrom": 3.54, "film_atoms": 14, "film_atoms_near_the_least": 14, "near_means_within_angstrom": 0.35}}, "in_the_top_angstrom_of_a_cell_of_the_bare_face": "1 Sr and 1 O", "area_angstrom2": 145.3, "film_principal_strains": [0.0418, -0.0548], "angle_as_laid_between_film_shortest_in_plane_bond_and_face_shortest_repeat_degrees": 13.0, "k_mesh": [3, 2, 1], "electron_barrier_with_HSE06_edges_eV": 2.3, "ceramic_HSE06_gap_on_its_mesh_eV": 4.79, "barrier_range_over_the_middle_atoms_eV": 0.32, "barrier_definition": "The bulk's HSE06 conduction edge, lined up on the electrostatic potential at the slab's middle atoms, less the slab's r²SCAN+rVV10 Fermi level. The range is the span of those atoms' line-ups. That span is between single sites of a thin, relaxed slab, and isn't the mean's error. In 173 test designs the innermost atoms alone moved the mean by at most about 0.25 eV.", "structure_relaxed_by_PET_MAD": {"cell_angstrom": [[3.635, 10.904, 0.0], [-10.904, 7.269, 0.0], [0.0, 0.0, 30.414]], "elements": ["O", "O", "O", "O", "O", "O", "O", "O", "O", "O", "O", "Sr", "Sr", "Sr", "Sr", "Sr", "Sr", "Sr", "Sr", "Sr", "Sr", "Sr", "O", "O", "O", "O", "O", "O", "O", "O", "O", "O", "O", "Sr", "Sr", "Sr", "Sr", "Sr", "Sr", "Sr", "Sr", "Sr", "Sr", "Sr", "O", "O", "O", "O", "O", "O", "O", "O", "O", "O", "O", "Sr", "Sr", "Sr", "Sr", "Sr", "Sr", "Sr", "Sr", "Sr", "Sr", "Sr", "O", "O", "O", "O", "O", "O", "O", "O", "O", "O", "O", "Sr", "Sr", "Sr", "Sr", "Sr", "Sr", "Sr", "Sr", "Sr", "Sr", "Sr", "Tl", "Tl", "Tl", "Tl", "Tl", "Tl", "Tl", "Tl", "Tl", "Tl", "Tl", "Tl", "Tl", "Tl", "Tl", "Tl", "Tl", "Tl", "Tl", "Tl", "Tl", "Tl", "Tl", "Tl", "Tl", "Tl", "Tl", "Tl", "Tl", "Tl", "Tl", "Tl", "Tl", "Tl", "Tl", "Tl", "Tl", "Tl", "Tl", "Tl", "Tl", "Tl", "Tl", "Tl", "Tl", "Tl", "Tl", "Tl", "Tl", "Tl", "Tl", "Tl", "Tl", "Tl", "Tl", "Tl"], "positions_angstrom": [[-5.452, 9.086, 5.555], [-5.452, 12.721, 5.555], [-5.452, 16.356, 5.555], [-1.817, 5.451, 5.555], [-1.817, 9.086, 5.555], [-1.817, 12.721, 5.555], [-5.452, 5.451, 5.555], [-9.087, 9.086, 5.555], [-9.087, 12.721, 5.555], [1.817, 9.086, 5.555], [-1.817, 1.817, 5.555], [-7.27, 7.269, 5.5], [-7.27, 10.904, 5.5], [-7.27, 14.538, 5.5], [-3.635, 3.634, 5.5], [-3.635, 7.269, 5.5], [-3.635, 10.904, 5.5], [-3.635, 14.538, 5.5], [-7.27, 18.173, 5.5], [-0.0, 3.634, 5.5], [-0.0, 7.269, 5.5], [-0.0, 10.904, 5.5], [-7.27, 7.27, 8.036], [-7.27, 10.904, 8.036], [-7.27, 14.539, 8.036], [-3.635, 3.635, 8.036], [-3.635, 7.27, 8.036], [-3.635, 10.904, 8.036], [-3.635, 14.539, 8.036], [-0.0, 0.0, 8.036], [0.0, 3.635, 8.036], [0.0, 7.27, 8.036], [0.0, 10.904, 8.036], [-5.452, 9.087, 8.036], [-5.452, 12.722, 8.036], [-5.452, 16.356, 8.036], [-1.817, 5.452, 8.036], [-1.817, 9.087, 8.036], [-1.817, 12.722, 8.036], [-5.452, 5.452, 8.036], [-9.087, 9.087, 8.036], [1.817, 5.452, 8.036], [1.817, 9.087, 8.036], [-1.817, 1.817, 8.036], [-5.441, 9.096, 10.682], [-5.447, 12.724, 10.678], [-5.458, 16.347, 10.684], [-1.818, 5.456, 10.648], [-1.825, 9.089, 10.656], [-1.835, 12.721, 10.666], [-5.456, 5.45, 10.669], [-9.083, 9.085, 10.675], [1.84, 5.452, 10.664], [1.835, 9.087, 10.659], [-1.808, 1.809, 10.652], [-7.266, 7.27, 10.64], [-7.276, 10.894, 10.648], [-7.275, 14.545, 10.646], [-3.632, 3.644, 10.623], [-3.634, 7.261, 10.647], [-3.627, 10.894, 10.647], [-3.623, 14.548, 10.648], [0.002, 0.009, 10.654], [-0.0, 3.627, 10.628], [-0.002, 7.258, 10.613], [0.004, 10.91, 10.614], [-7.267, 7.269, 13.1], [-7.256, 10.915, 13.187], [-7.267, 14.551, 13.219], [-3.632, 3.643, 13.08], [-3.61, 7.266, 13.167], [-3.622, 10.891, 13.222], [-3.634, 14.529, 13.208], [-10.92, 7.272, 13.212], [0.004, 3.625, 13.09], [0.008, 7.259, 13.07], [0.004, 10.906, 13.071], [-5.46, 9.042, 13.243], [-5.45, 12.716, 13.178], [-5.43, 16.398, 13.232], [-1.8, 5.429, 13.223], [-1.767, 9.071, 13.201], [-1.754, 12.729, 13.216], [-5.429, 5.457, 13.274], [-9.087, 9.094, 13.273], [-9.136, 12.709, 13.223], [1.764, 9.088, 13.199], [-1.837, 1.848, 13.221], [-7.29, 14.706, 15.888], [-7.83, 18.119, 16.001], [-11.469, 19.632, 16.655], [-3.865, 14.112, 15.973], [-5.753, 20.479, 16.835], [-8.91, 21.766, 16.573], [-12.149, 23.064, 16.828], [-4.657, 17.205, 16.672], [-6.503, 24.01, 16.677], [-10.083, 25.469, 16.151], [-2.21, 19.282, 16.79], [-10.795, 16.38, 16.621], [-10.783, 28.96, 15.89], [-3.288, 22.29, 16.039], [-5.988, 13.907, 19.141], [-6.783, 17.251, 19.3], [-10.068, 18.467, 19.367], [-13.566, 19.902, 19.287], [-4.155, 19.331, 19.47], [-7.595, 20.629, 19.447], [-10.862, 21.821, 19.47], [-3.39, 15.922, 19.427], [-4.922, 22.734, 19.355], [-8.435, 24.11, 19.312], [-11.682, 25.287, 19.434], [-5.675, 26.063, 19.354], [-9.226, 27.49, 19.245], [-1.6, 21.5, 19.295], [-7.352, 15.148, 22.156], [-8.131, 18.523, 22.156], [-11.506, 19.821, 22.156], [-3.977, 13.85, 22.156], [-5.535, 20.6, 22.156], [-8.91, 21.898, 22.156], [-12.285, 23.196, 22.156], [-4.756, 17.225, 22.156], [-6.314, 23.975, 22.156], [-9.689, 25.273, 22.156], [-2.16, 19.302, 22.156], [-10.727, 16.446, 22.156], [-10.468, 28.648, 22.156], [-2.939, 22.677, 22.156], [-5.968, 13.59, 24.914], [-6.746, 16.965, 24.914], [-10.122, 18.263, 24.914], [-13.497, 19.561, 24.914], [-4.15, 19.042, 24.914], [-7.525, 20.34, 24.914], [-10.9, 21.638, 24.914], [-3.371, 15.667, 24.914], [-4.929, 22.417, 24.914], [-8.304, 23.715, 24.914], [-11.679, 25.013, 24.914], [-5.708, 25.792, 24.914], [-9.083, 27.09, 24.914], [-1.554, 21.119, 24.914]]}, "structure_relaxed_by_DFT": {"cell_angstrom": [[3.635, 10.904, 0.0], [-10.904, 7.269, 0.0], [0.0, 0.0, 30.414]], "elements": ["O", "O", "O", "O", "O", "O", "O", "O", "O", "O", "O", "Sr", "Sr", "Sr", "Sr", "Sr", "Sr", "Sr", "Sr", "Sr", "Sr", "Sr", "O", "O", "O", "O", "O", "O", "O", "O", "O", "O", "O", "Sr", "Sr", "Sr", "Sr", "Sr", "Sr", "Sr", "Sr", "Sr", "Sr", "Sr", "O", "O", "O", "O", "O", "O", "O", "O", "O", "O", "O", "Sr", "Sr", "Sr", "Sr", "Sr", "Sr", "Sr", "Sr", "Sr", "Sr", "Sr", "O", "O", "O", "O", "O", "O", "O", "O", "O", "O", "O", "Sr", "Sr", "Sr", "Sr", "Sr", "Sr", "Sr", "Sr", "Sr", "Sr", "Sr", "Tl", "Tl", "Tl", "Tl", "Tl", "Tl", "Tl", "Tl", "Tl", "Tl", "Tl", "Tl", "Tl", "Tl", "Tl", "Tl", "Tl", "Tl", "Tl", "Tl", "Tl", "Tl", "Tl", "Tl", "Tl", "Tl", "Tl", "Tl", "Tl", "Tl", "Tl", "Tl", "Tl", "Tl", "Tl", "Tl", "Tl", "Tl", "Tl", "Tl", "Tl", "Tl", "Tl", "Tl", "Tl", "Tl", "Tl", "Tl", "Tl", "Tl", "Tl", "Tl", "Tl", "Tl", "Tl", "Tl"], "positions_angstrom": [[-5.452, 9.086, 5.555], [-5.452, 12.721, 5.555], [-5.452, 16.356, 5.555], [-1.817, 5.451, 5.555], [-1.817, 9.086, 5.555], [-1.817, 12.721, 5.555], [-5.452, 5.451, 5.555], [-9.087, 9.086, 5.555], [-9.087, 12.721, 5.555], [1.817, 9.086, 5.555], [-1.817, 1.817, 5.555], [-7.27, 7.269, 5.5], [-7.27, 10.904, 5.5], [-7.27, 14.538, 5.5], [-3.635, 3.634, 5.5], [-3.635, 7.269, 5.5], [-3.635, 10.904, 5.5], [-3.635, 14.538, 5.5], [-7.27, 18.173, 5.5], [-0.0, 3.634, 5.5], [-0.0, 7.269, 5.5], [-0.0, 10.904, 5.5], [-7.27, 7.27, 8.036], [-7.27, 10.904, 8.036], [-7.27, 14.539, 8.036], [-3.635, 3.635, 8.036], [-3.635, 7.27, 8.036], [-3.635, 10.904, 8.036], [-3.635, 14.539, 8.036], [0.0, 0.0, 8.036], [0.0, 3.635, 8.036], [0.0, 7.27, 8.036], [0.0, 10.904, 8.036], [-5.452, 9.087, 8.036], [-5.452, 12.722, 8.036], [-5.452, 16.356, 8.036], [-1.817, 5.452, 8.036], [-1.817, 9.087, 8.036], [-1.817, 12.722, 8.036], [-5.452, 5.452, 8.036], [-9.087, 9.087, 8.036], [1.817, 5.452, 8.036], [1.817, 9.087, 8.036], [-1.817, 1.817, 8.036], [-5.446, 9.101, 10.664], [-5.45, 12.726, 10.654], [-5.459, 16.353, 10.666], [-1.819, 5.46, 10.64], [-1.826, 9.093, 10.642], [-1.835, 12.727, 10.649], [-5.457, 5.455, 10.658], [-9.084, 9.09, 10.664], [1.838, 5.456, 10.652], [1.832, 9.091, 10.64], [-1.811, 1.814, 10.638], [-7.266, 7.275, 10.611], [-7.278, 10.898, 10.624], [-7.276, 14.55, 10.617], [-3.63, 3.651, 10.604], [-3.629, 7.264, 10.627], [-3.625, 10.897, 10.62], [-3.621, 14.552, 10.62], [-0.001, 0.015, 10.628], [-0.004, 3.634, 10.607], [-0.008, 7.263, 10.593], [0.002, 10.915, 10.59], [-7.269, 7.276, 13.062], [-7.257, 10.924, 13.169], [-7.266, 14.556, 13.166], [-3.638, 3.651, 13.052], [-3.614, 7.275, 13.134], [-3.63, 10.898, 13.168], [-3.638, 14.533, 13.167], [-10.921, 7.277, 13.174], [0.001, 3.635, 13.056], [0.005, 7.273, 13.041], [-0.001, 10.919, 13.039], [-5.46, 9.044, 13.191], [-5.447, 12.726, 13.124], [-5.427, 16.408, 13.184], [-1.802, 5.437, 13.205], [-1.766, 9.08, 13.17], [-1.753, 12.736, 13.17], [-5.433, 5.47, 13.224], [-9.093, 9.099, 13.227], [-9.146, 12.72, 13.179], [1.757, 9.098, 13.148], [-1.843, 1.856, 13.179], [-7.291, 14.698, 15.745], [-7.838, 18.108, 15.863], [-11.43, 19.435, 16.475], [-3.797, 14.104, 15.82], [-5.695, 20.367, 16.71], [-8.862, 21.652, 16.436], [-11.984, 22.918, 16.6], [-4.721, 17.072, 16.578], [-6.406, 23.813, 16.587], [-10.132, 25.531, 16.045], [-2.305, 19.175, 16.602], [-10.693, 16.163, 16.474], [-10.839, 28.97, 15.778], [-3.314, 22.266, 15.846], [-5.904, 13.92, 18.804], [-6.765, 17.231, 19.086], [-9.957, 18.405, 19.112], [-13.558, 19.91, 19.035], [-4.125, 19.299, 19.281], [-7.544, 20.666, 19.233], [-10.832, 21.746, 19.237], [-3.292, 15.928, 19.195], [-4.81, 22.702, 19.17], [-8.459, 24.123, 19.038], [-11.64, 25.284, 19.168], [-5.613, 25.98, 19.158], [-9.182, 27.538, 18.991], [-1.57, 21.486, 18.992], [-7.4, 15.168, 21.818], [-8.179, 18.544, 21.818], [-11.554, 19.842, 21.818], [-4.025, 13.87, 21.818], [-5.583, 20.62, 21.818], [-8.958, 21.919, 21.818], [-12.333, 23.217, 21.818], [-4.804, 17.245, 21.818], [-6.362, 23.996, 21.818], [-9.737, 25.294, 21.818], [-2.208, 19.322, 21.818], [-10.776, 16.466, 21.818], [-10.516, 28.669, 21.818], [-2.987, 22.698, 21.818], [-6.016, 13.611, 24.576], [-6.795, 16.986, 24.576], [-10.17, 18.284, 24.576], [-13.545, 19.582, 24.576], [-4.198, 19.063, 24.576], [-7.574, 20.361, 24.576], [-10.949, 21.659, 24.576], [-3.42, 15.688, 24.576], [-4.977, 22.438, 24.576], [-8.352, 23.736, 24.576], [-11.728, 25.034, 24.576], [-5.756, 25.813, 24.576], [-9.131, 27.111, 24.576], [-1.602, 21.14, 24.576]]}, "run_times": ["search of a film's placings with PET-MAD (144 atoms): 74 s on 16 vCPUs (AMD EPYC).", "r²SCAN+rVV10 relaxation of a slab, 5 runs (56 to 144 atoms): 93 to 715 s each on 16 vCPUs (AMD EPYC, Intel Xeon).", "r²SCAN+rVV10 relaxation of a joined cell (144 atoms): 280 s on 32 vCPUs (AMD EPYC).", "r²SCAN+rVV10 relaxation of a bare slab, 2 runs (88 atoms): 101 to 140 s each on 16 vCPUs (AMD EPYC).", "r²SCAN+rVV10 relaxation of a bare film in the DFT code, 2 runs (56 atoms): 195 to 232 s each on 16 vCPUs (AMD EPYC, Intel Xeon).", "r²SCAN+rVV10 single point of a crystal (2 atoms): 3 s on 16 vCPUs (AMD EPYC).", "HSE06 single point of a crystal (2 atoms): 5 s on 16 vCPUs (AMD EPYC).", "r²SCAN+rVV10 single point of a joined cell (144 atoms): 61 s on 32 vCPUs (AMD EPYC)."]}